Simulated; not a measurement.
{"material": "amorphous SiO₂/largely crystalline HfO₂ with an oxide layer of Al, at 3.6×10¹⁴ cations/cm²", "family": "thinner and thicker dipole layers between amorphous silica and largely crystalline hafnia", "design": {"dopant": "Al", "codopant": null, "share": 50, "cations": 4}, "added_cations_1e14_per_cm2": {"Al": 3.63}, "method": "Learned potentials made this structure. NEP89 quenched the two films, and PET-MAD relaxed them, and then, with every mass set to 25 u, melted the middle of the stack at 5000 K, held it at 3200 K for 4.5 ps, cooled it to 1400 K in 9 ps and then to 100 K, and relaxed it. r²SCAN at 500 eV (PAW, Γ point, dipole correction) then relaxed it for up to 12 steps, towards 0.12 eV/Å. Atoms tagged 0 stayed where the potentials put them, and those tagged 2 moved as one body. The undoped stacks' and crystalline oxides' values were calculated beforehand in the DFT code, with the same PAW files. A threshold shift is the vacuum step of a blank, which is the same stack with a layer of HfO₂, less this stack's. The blank's layer has as many cations as this one. What HSE06 adds to the blank is taken from a blank with eight. No cell was tested for whether bonds still join the silica to the hafnia.", "check_against_measurements": "At this dose the method failed its check. With La, Al and Y, mean shifts from the blank were 0.165 V off, where predicting no shift gives 0.166, though the three came out in the measured order. From the stack with no layer, which wasn't the check's zero, they were 0.05 V off. The measured values were interpolated or scaled from other doses, and the other elements and quantities are unchecked at this one. Measured with Al alone, in other stacks: +40 mV for each 10¹⁴/cm² (Suarez-Segovia et al., IEEE Electron Device Letters), and +0.12 V for 0.56 nm of its oxide (Zheng et al., IEEE Transactions on Electron Devices, 2022).", "limits": "There is no silicon channel, gate metal or fixed charge, and the layer was put at the interface by hand. The potentials have no explicit long-range electrostatics. PET-MAD's energies favour large dipoles more than r²SCAN's do, so it probably exaggerates differences between layers. The slab's free faces can set its gap. The melt's height is fixed by an assumed volume for each oxide, which the added thickness mostly repeats.", "note": "This is one small glass. Its step scatters from glass to glass by 0.6 to 1.2 V, depending on the layer, so only the mean of many is a prediction. A state's shares are as the DFT code divides it among the atoms, and another division would give other shares.", "zero_of_the_shifts": "The blank only adds HfO₂ to HfO₂, which should shift nothing, yet its vacuum step lies 0.21 ± 0.05 V from that of the stack with no layer, for an unknown cause. So the zero of these shifts is unsure by about that much, and those from the blank were mostly more negative than the measured ones.", "threshold_shift_of_all_cells_V": {"mean": 0.254, "standard_error": 0.081, "cells": 128, "mean_from_the_stack_with_no_layer": 0.468}, "r2SCAN": {"vacuum_step_hafnia_less_silica_eV": -1.508, "slab_gap_eV": 4.047, "highest_filled_state_shares": {"O": 0.94, "Si": 0.01, "Hf": 0.03, "Al": 0.03}, "lowest_empty_state_shares": {"O": 0.41, "Si": 0.0, "Hf": 0.59, "Al": 0.0}, "threshold_shift_V": -0.37, "largest_force_left_eV_per_angstrom": 0.317, "dopants": {"Al": {"effective_coordination_number": 3.85, "oxygen_bond_angstrom": 1.764, "share_of_its_oxygens_on_Si": 0.27, "share_of_its_oxygens_on_Hf": 0.73}}, "Si_O_Si_bridges": 42, "oxygens_on_one_Si": 12, "O_O_bonds": 0}, "structure_from_the_learned_potentials": {"cell_angstrom": [10.5, 10.5, 28.0], "elements": "O Si Si O O Si Si O O Si O O O O O O Si Si O O O O O Si O O O O O Si O O Si Si Si O O O O O Si O Si O O Si O Si O O O O O O Si Si Si O Si O Si O O O O O Si Si Si O O O O O Hf O O O O O Hf O Hf O Hf O O O O Hf O O O O O Hf O Hf Hf O Hf O O Hf Hf O O O O Hf O O Hf O O Hf Hf O Hf Hf O Hf Hf O O O Hf O O O O Hf O Hf O O Hf Hf O O O O O O Al O Al O O Al O Al O O", "tags": "1000100101101101111100110000111110100111001011001001100111001011001001112222122121212212112222211222212112121122122112121111112121122112221111111111111111", "positions_angstrom": [[0.234, 3.607, 10.704], [0.858, 0.258, 6.806], [0.683, 7.931, 6.458], [0.767, 7.976, 8.088], [4.976, 0.955, 14.354], [5.648, 7.048, 6.713], [1.409, 3.101, 6.871], [4.573, 6.319, 13.223], [6.904, 7.275, 5.66], [5.311, 2.454, 13.834], [9.931, 7.576, 15.181], [8.52, 2.298, 8.334], [5.096, 2.548, 12.184], [6.196, 0.269, 12.071], [2.857, 6.079, 8.178], [2.51, 10.429, 12.63], [1.252, 7.097, 12.277], [5.361, 1.336, 11.166], [9.135, 7.071, 11.424], [2.036, 9.388, 10.331], [10.346, 3.455, 6.613], [1.143, 9.414, 5.924], [4.256, 3.499, 14.451], [9.462, 8.612, 11.288], [4.306, 6.373, 6.057], [8.108, 4.556, 7.112], [7.948, 8.412, 7.745], [8.141, 2.042, 5.86], [8.185, 9.376, 11.829], [7.542, 2.518, 9.608], [6.621, 6.123, 11.425], [1.756, 6.76, 10.755], [5.203, 6.758, 11.836], [8.178, 8.204, 6.124], [6.637, 9.393, 11.38], [1.36, 10.481, 8.329], [1.685, 6.778, 5.93], [1.874, 1.675, 10.736], [6.496, 9.29, 9.776], [2.016, 7.799, 13.599], [8.206, 0.493, 6.414], [6.148, 6.028, 7.861], [5.697, 2.738, 18.028], [6.993, 0.261, 7.509], [8.608, 4.616, 11.815], [2.599, 0.253, 11.071], [1.627, 2.932, 8.458], [8.802, 3.104, 6.937], [9.938, 9.225, 9.885], [5.395, 8.51, 7.442], [6.852, 3.969, 9.363], [8.484, 2.255, 10.894], [4.27, 6.501, 10.512], [9.749, 0.4, 6.928], [2.838, 5.842, 6.584], [1.633, 3.12, 10.059], [8.145, 5.898, 11.01], [5.608, 8.353, 12.089], [6.639, 9.308, 8.177], [1.596, 1.596, 6.238], [9.485, 3.273, 11.681], [2.412, 4.269, 6.298], [4.11, 0.52, 10.577], [6.232, 1.616, 9.836], [9.667, 7.594, 5.935], [8.064, 9.692, 5.419], [2.898, 5.914, 9.862], [0.899, 9.18, 9.179], [7.376, 5.182, 8.429], [8.373, 5.968, 9.397], [8.36, 4.79, 15.563], [2.709, 4.343, 10.263], [4.625, 6.459, 20.769], [4.295, 8.208, 22.58], [3.146, 9.959, 22.154], [7.104, 4.709, 22.534], [2.015, 1.839, 15.973], [9.548, 8.212, 22.577], [7.146, 9.962, 20.575], [9.749, 2.775, 13.177], [0.483, 1.209, 21.048], [8.099, 6.895, 17.227], [5.739, 4.708, 21.056], [5.832, 8.558, 18.836], [3.149, 2.959, 22.152], [1.852, 4.714, 22.53], [5.842, 10.063, 16.68], [7.152, 6.453, 20.573], [4.316, 8.316, 15.432], [8.692, 3.068, 14.827], [4.622, 2.959, 20.761], [4.621, 9.962, 20.77], [9.874, 6.463, 20.764], [1.85, 1.209, 22.52], [9.547, 4.714, 22.581], [2.506, 1.553, 17.885], [0.656, 6.334, 17.183], [8.402, 6.459, 22.157], [5.737, 1.211, 21.059], [9.545, 1.205, 22.576], [8.401, 2.96, 22.162], [10.486, 8.172, 18.996], [1.897, 2.963, 20.568], [9.209, 2.754, 18.375], [6.998, 5.12, 17.015], [7.153, 2.96, 20.576], [0.528, 1.523, 18.877], [9.873, 2.963, 20.772], [5.888, 1.344, 18.928], [2.715, 3.761, 15.661], [9.867, 9.959, 20.759], [7.106, 8.209, 22.526], [10.152, 10.059, 18.419], [1.897, 9.956, 20.567], [1.901, 6.459, 20.568], [5.652, 9.658, 14.728], [9.606, 6.344, 18.491], [4.292, 1.214, 22.58], [4.293, 8.756, 17.529], [3.149, 6.458, 22.155], [4.34, 2.358, 17.234], [6.955, 10.184, 18.356], [2.136, 5.702, 18.367], [2.813, 5.85, 15.503], [0.376, 4.754, 19.038], [3.356, 7.184, 18.115], [0.488, 4.713, 21.053], [0.284, 10.485, 14.363], [1.854, 8.211, 22.524], [0.958, 10.346, 17.047], [0.599, 5.836, 12.975], [8.4, 9.958, 22.156], [7.103, 1.213, 22.535], [0.809, 6.201, 14.971], [8.48, 4.637, 18.509], [4.294, 4.705, 22.575], [0.487, 8.213, 21.049], [5.735, 8.21, 21.056], [5.554, 5.897, 16.008], [8.571, 0.937, 18.825], [5.67, 4.284, 18.607], [2.51, 3.911, 17.678], [8.599, 9.45, 17.262], [3.371, 10.349, 18.108], [8.506, 8.158, 15.934], [0.83, 4.203, 15.177], [4.346, 6.543, 14.939], [9.69, 2.066, 16.374], [7.352, 8.775, 14.787], [1.315, 9.498, 13.455], [6.884, 2.7, 14.189], [0.511, 0.93, 15.734], [7.143, 2.86, 17.179], [0.315, 8.569, 12.209]]}, "structure_after_r2SCAN": {"cell_angstrom": [10.5, 10.5, 28.0], "elements": "O Si Si O O Si Si O O Si O O O O O O Si Si O O O O O Si O O O O O Si O O Si Si Si O O O O O Si O Si O O Si O Si O O O O O O Si Si Si O Si O Si O O O O O Si Si Si O O O O O Hf O O O O O Hf O Hf O Hf O O O O Hf O O O O O Hf O Hf Hf O Hf O O Hf Hf O O O O Hf O O Hf O O Hf Hf O Hf Hf O Hf Hf O O O Hf O O O O Hf O Hf O O Hf Hf O O O O O O Al O Al O O Al O Al O O", "tags": "1000100101101101111100110000111110100111001011001001100111001011001001112222122121212212112222211222212112121122122112121111112121122112221111111111111111", "positions_angstrom": [[0.272, 3.45, 10.728], [0.858, 0.258, 6.806], [0.683, 7.931, 6.458], [0.767, 7.976, 8.088], [5.019, 0.671, 14.205], [5.648, 7.048, 6.713], [1.409, 3.101, 6.871], [4.74, 6.22, 13.255], [6.904, 7.275, 5.66], [5.353, 2.179, 13.702], [10.101, 7.338, 14.963], [8.52, 2.298, 8.334], [5.061, 2.37, 12.078], [6.404, 0.253, 11.916], [2.857, 6.079, 8.178], [2.711, 10.301, 12.556], [1.322, 7.03, 12.217], [5.425, 1.212, 11.035], [9.455, 6.938, 11.278], [2.07, 9.344, 10.285], [10.346, 3.455, 6.613], [1.143, 9.414, 5.924], [4.37, 3.268, 14.356], [9.56, 8.524, 11.293], [4.306, 6.373, 6.057], [8.108, 4.556, 7.112], [7.948, 8.412, 7.745], [8.141, 2.042, 5.86], [8.19, 9.062, 11.883], [7.536, 2.517, 9.59], [6.799, 6.314, 11.431], [1.847, 6.768, 10.697], [5.29, 6.729, 11.856], [8.178, 8.204, 6.124], [6.682, 9.285, 11.365], [1.36, 10.481, 8.329], [1.685, 6.778, 5.93], [2.071, 1.635, 10.708], [6.537, 9.188, 9.771], [2.138, 7.68, 13.533], [8.206, 0.493, 6.414], [6.148, 6.028, 7.861], [6.056, 2.418, 17.84], [6.993, 0.261, 7.509], [8.65, 4.572, 11.767], [2.722, 0.169, 11.008], [1.627, 2.932, 8.458], [8.802, 3.104, 6.937], [9.96, 9.273, 9.931], [5.395, 8.51, 7.442], [6.852, 3.969, 9.363], [8.444, 2.222, 10.886], [4.362, 6.396, 10.545], [9.749, 0.4, 6.928], [2.838, 5.842, 6.584], [1.691, 3.066, 10.063], [8.28, 5.889, 10.977], [5.553, 8.374, 12.129], [6.639, 9.308, 8.177], [1.596, 1.596, 6.238], [9.486, 3.195, 11.681], [2.412, 4.269, 6.298], [4.23, 0.31, 10.452], [6.228, 1.599, 9.7], [9.667, 7.594, 5.935], [8.064, 9.692, 5.419], [2.963, 5.877, 9.854], [0.899, 9.18, 9.179], [7.376, 5.182, 8.429], [8.407, 5.953, 9.358], [8.482, 4.498, 15.332], [2.735, 4.317, 10.257], [4.985, 6.051, 20.558], [4.655, 7.8, 22.369], [3.507, 9.551, 21.943], [7.464, 4.301, 22.323], [2.207, 1.769, 16.296], [9.908, 7.804, 22.366], [7.507, 9.554, 20.363], [9.718, 2.647, 13.161], [0.843, 0.801, 20.836], [8.321, 6.56, 17.1], [6.1, 4.3, 20.844], [6.057, 8.282, 18.633], [3.51, 2.551, 21.94], [2.212, 4.306, 22.319], [6.055, 9.915, 16.569], [7.513, 6.045, 20.361], [4.445, 8.162, 15.47], [8.674, 2.686, 14.83], [4.983, 2.551, 20.55], [4.981, 9.554, 20.558], [10.234, 6.055, 20.553], [2.21, 0.801, 22.309], [9.908, 4.306, 22.369], [2.931, 1.754, 18.169], [0.735, 6.021, 16.976], [8.763, 6.051, 21.946], [6.098, 0.803, 20.848], [9.906, 0.797, 22.364], [8.761, 2.552, 21.951], [10.842, 7.757, 18.807], [2.257, 2.555, 20.357], [9.606, 2.382, 18.291], [7.217, 4.837, 16.86], [7.513, 2.552, 20.365], [0.878, 1.118, 18.703], [10.233, 2.555, 20.561], [6.259, 1.026, 18.734], [2.959, 3.577, 15.65], [10.227, 9.551, 20.548], [7.466, 7.801, 22.315], [10.509, 9.647, 18.178], [2.257, 9.548, 20.356], [2.262, 6.051, 20.356], [5.777, 9.411, 14.648], [9.804, 5.952, 18.36], [4.652, 0.806, 22.369], [4.422, 8.805, 17.526], [3.51, 6.05, 21.944], [4.652, 2.185, 17.114], [7.295, 9.831, 18.161], [2.348, 5.672, 18.119], [3.001, 5.732, 15.622], [0.711, 4.403, 18.833], [3.408, 7.294, 18.108], [0.848, 4.305, 20.842], [0.56, 10.581, 14.23], [2.214, 7.803, 22.313], [1.131, 9.823, 16.697], [0.765, 5.69, 12.848], [8.761, 9.55, 21.945], [7.464, 0.805, 22.324], [1.02, 5.996, 14.842], [8.785, 4.224, 18.273], [4.654, 4.297, 22.364], [0.847, 7.805, 20.838], [6.096, 7.802, 20.844], [5.726, 5.638, 15.955], [8.921, 0.569, 18.633], [6.089, 3.924, 18.532], [3.026, 3.906, 17.7], [8.862, 9.068, 17.098], [3.586, 10.441, 18.183], [8.682, 7.81, 15.775], [1.166, 3.997, 15.024], [4.518, 6.402, 14.982], [9.967, 1.832, 16.336], [7.438, 8.442, 14.734], [1.498, 9.428, 13.413], [6.922, 2.399, 14.024], [0.851, 0.779, 15.742], [7.378, 2.543, 16.846], [0.412, 8.53, 12.219]]}, "run_times": ["melt and quench of 2 cells with the learned potential PET-MAD, 64 runs (154 atoms): 1,910 to 7,190 s each on 4 vCPUs (AMD EPYC, Intel Xeon).", "r²SCAN relaxation, 128 runs (154 atoms): 103 to 840 s each on 16 vCPUs (AMD EPYC, Intel Xeon).", "HSE06 single point, 4 runs (154 atoms): 361 to 595 s each on 16 vCPUs (AMD EPYC)."]}